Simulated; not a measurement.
{"material": "TiN on In₂AsP(110)", "family": "semiconductors under one contact", "design": {"semiconductor": "In2AsP", "face": "(110)", "contact": "TiN"}, "name": "TiN on In₂AsP(110)", "semiconductor": "In2AsP", "semiconductor_face": "(110)", "contact": "TiN", "contact_structure": "rock salt", "contact_space_group": "Fm-3m", "spin": "none, so any magnetic order is left out", "terminating_element": null, "segregated_element": null, "method": "Periodic cells of alternating semiconductor and contact, each with two interfaces and its own orientation of the contact, which takes the strain. The learned potential PET-MAD chose each cell's endings and arrangement. Our DFT code then relaxed all but the semiconductor's middle in r²SCAN (PAW, 480 eV). A barrier joins r²SCAN's Fermi level to the bulk's HSE06 band edges through the electrostatic potential in that middle, with spin–orbit coupling in the valence edge. It and the interface energy are means of the cell's two interfaces. The interface energy is against the bulk semiconductor and the strained contact, whose strain energy is the learned potential's, at the chemical potentials given, which are in the middle of any range that is left free, and against the pure element for any added atoms. That with no reservoir has each cell at the potentials that favour it least, of those that the two crystals allow with the difference between the two mixed elements held as given. A relaxation has settled once its forces are under 0.12 eV/Å and the next step promises under 0.03 eV, or once they are under 0.35 eV/Å and two steps have gained under 0.03 eV.", "check_against_measurements": {"summary": "The calculated electron barriers were compared with 84 published values, for cleanly laid metals and a few silicides on 16 semiconductors, and their difference between two semiconductors under one contact was 0.42 eV off (root mean square), or 0.38 eV without two partly finished cases. Diamond, SiC, GaN and ZnO were then set aside, as their barriers had been 0.6 to 1.2 eV off in separate checks of changing the contact, and on the other eleven it was 0.30 eV off, against 0.58 eV for predicting none, with barriers that were 0.16 eV too low on average, and nearly 0.4 eV on ZnS, ZnTe and CdTe. The difference between two contacts on one III–V crystal was worse than predicting none, and so was that between two nitrides or other such compounds on Si or Ge. On Ge, counting a later comparison, six of the seven contacts that were calculated under 0.35 eV measure 0.49 to 0.60. The ordered alloys, InAs, GaSb, AlSb, AlP, BP, BAs, BeTe, CdSe, the polar faces of CdS, compound contacts on any of these but Si and Ge, hole barriers, interface energies and the effect of changing the face are unchecked.", "properties": {"electron barrier": {"bar": "missed, with an error in a change of 0.42 eV, against a bar of 0.40 and 1.50 for predicting no change, once two partly finished cases are counted", "least_change_taken_as_resolved": "0.45 eV"}}, "failed": {"a barrier's change between two contacts on one III–V crystal": "an error in a change of 0.22 eV, against a bar of 0.40 and 0.17 for predicting no change", "a barrier's change between two nitrides or other such compounds on Si or Ge": "an error in a change of 0.36 eV, against a bar of 0.40 and 0.26 for predicting no change"}}, "notes": ["arsenic's chemical potential is against its layers as r²SCAN relaxed them, which lie much further apart than in grey arsenic", "every interface is clean and at 0 K; the search lets the outer 3 to 4 Å of each crystal mix, which for a reactive metal can take up most or all of the contact, as that may be only 11 Å thick", "the search is short and can miss the lowest arrangement, and the barriers have no image lowering or band bending", "the k-mesh is shifted to leave out the zone's centre, so states at a band's very edge aren't sampled; a negative barrier means that the Fermi level lies in the band, and its size is rough", "VASP supplied the band edges' small steps from the k-mesh to the true extrema, and the spin–orbit shift", "the two mixed elements' chemical potentials differ as the energies of formation of InAs and InP do, or as nearly as the contact allows", "In₂AsP is an ordered crystal, which stands for the alloy with equal parts"], "caution": "Some of these results are doubtful; see the notes after them.", "electron_barrier_eV": -0.15, "hole_barrier_eV": 0.9, "hse06_band_gap_eV": 0.75, "interface_energy_J_per_m2": 1.73, "interface_energy_with_no_reservoir_J_per_m2": 2.52, "values_are": "means over the cells", "cells_without_a_result": 0, "barrier_standard_error_eV": 0.14, "barrier_standard_error_is": "from these cells' scatter", "chemical_potentials_against_the_elements_eV": {"In": -0.37, "As": -0.39, "P": -0.37, "Ti": -1.95, "N": -1.95}, "cells": [{"contact_face": "(110)", "contact_strains_percent": [0.4, 0.3], "area_angstrom2": 51.0, "formula": "As12In26N33P15Ti37", "electron_barrier_eV": -0.4, "hole_barrier_eV": 1.15, "interface_energy_J_per_m2": 1.85, "k_mesh": [4, 4, 1], "largest_force_eV_per_angstrom": 0.094, "relaxation_settled": true, "thickest_mixed_layer_angstrom": 0.0, "contact_atoms": 70, "contact_atoms_over_3.6_angstrom_from_the_semiconductors": 45, "structure_from_the_learned_potential": {"lattice_angstrom": [[4.248, 6.001, 0.0], [-4.248, 6.001, 0.0], [-0.013, 5.162, 41.731]], "species": ["N", "N", "N", "N", "Ti", "Ti", "Ti", "Ti", "Ti", "Ti", "Ti", "N", "N", "N", "N", "Ti", "Ti", "Ti", "Ti", "Ti", "N", "N", "In", "Ti", "In", "P", "P", "As", "As", "In", "In", "In", "P", "P", "In", "As", "As", "In", "In", "In", "P", "In", "P", "As", "As", "In", "In", "In", "P", "In", "P", "As", "As", "In", "In", "In", "P", "In", "P", "As", "In", "In", "As", "In", "P", "In", "P", "As", "In", "In", "As", "In", "In", "P", "P", "P", "N", "Ti", "Ti", "N", "Ti", "Ti", "N", "Ti", "N", "N", "N", "N", "Ti", "Ti", "Ti", "Ti", "Ti", "Ti", "Ti", "N", "N", "N", "N", "N", "N", "N", "N", "Ti", "Ti", "Ti", "Ti", "N", "N", "N", "N", "Ti", "Ti", "Ti", "Ti", "N", "N", "N", "N", "Ti", "Ti", "Ti", "Ti"], "cartesian_positions_angstrom": [[0.002, 6.406, -16.618], [0.002, 9.43, -16.61], [0.003, 3.414, -16.612], [0.002, 0.415, -16.602], [-2.108, 3.426, -16.56], [2.144, 6.41, -16.56], [2.11, 3.426, -16.562], [-2.142, 6.411, -16.56], [0.002, 1.911, -15.232], [0.002, 7.917, -15.182], [0.001, 4.954, -15.084], [2.131, 4.914, -15.091], [-2.127, 4.916, -15.089], [-2.141, 7.915, -15.085], [2.145, 7.913, -15.085], [0.002, 10.876, -15.032], [2.255, 3.39, -13.688], [-2.248, 3.388, -13.688], [-1.988, 6.425, -13.678], [1.992, 6.422, -13.677], [0.002, 6.468, -13.587], [0.004, 9.354, -13.58], [0.002, 4.303, -12.227], [0.002, 7.916, -12.22], [0.001, 11.874, -12.018], [-2.382, 7.88, -11.715], [2.391, 7.879, -11.714], [0.008, 10.505, -9.691], [0.011, 4.607, -9.596], [2.088, 3.014, -9.399], [-2.07, 3.018, -9.4], [0.002, 11.997, -7.473], [2.149, 7.472, -7.408], [-2.141, 7.469, -7.406], [0.004, 6.096, -7.403], [0.0, 10.502, -5.309], [0.0, 4.501, -5.309], [-2.124, 8.954, -5.309], [2.124, 8.954, -5.309], [0.0, 0.047, -3.186], [-2.124, 7.501, -3.186], [0.0, 6.048, -3.186], [2.124, 7.501, -3.186], [0.0, 10.502, -1.062], [0.0, 4.501, -1.062], [-2.124, 8.954, -1.062], [2.124, 8.954, -1.062], [0.0, 0.047, 1.062], [-2.124, 7.501, 1.062], [0.0, 6.048, 1.062], [2.124, 7.501, 1.062], [0.0, 10.502, 3.186], [0.0, 4.501, 3.186], [-2.124, 8.954, 3.186], [2.124, 8.954, 3.186], [0.0, 0.047, 5.309], [-2.124, 7.501, 5.309], [0.0, 6.048, 5.309], [2.124, 7.501, 5.309], [-0.003, 10.483, 7.403], [-2.13, 8.948, 7.424], [2.121, 8.947, 7.425], [-0.004, 4.494, 7.462], [-0.009, 0.075, 9.454], [-2.119, 7.496, 9.575], [-0.009, 6.024, 9.588], [2.102, 7.496, 9.577], [-0.013, 10.519, 11.57], [-2.101, 8.957, 11.682], [2.072, 8.958, 11.684], [-0.013, 4.451, 11.765], [-0.012, 0.38, 13.348], [-0.014, 6.117, 13.768], [2.059, 7.59, 13.907], [-2.083, 7.591, 13.907], [-0.015, 11.366, 15.635], [-0.013, 5.572, 16.074], [2.064, 8.564, 16.261], [-2.098, 8.565, 16.262], [-0.013, 2.598, 16.257], [-1.992, 5.626, 16.265], [1.965, 5.624, 16.268], [-0.012, 8.533, 16.285], [-0.015, 1.1, 17.554], [-2.126, 4.082, 17.61], [2.098, 4.081, 17.612], [-2.137, 7.096, 17.612], [2.108, 7.097, 17.613], [-0.015, 4.04, 17.563], [-0.014, 7.097, 17.624], [-0.015, 10.029, 17.663], [-2.151, 5.584, 19.108], [2.124, 5.583, 19.11], [2.119, 8.583, 19.13], [-2.147, 8.582, 19.131], [-0.013, 11.587, 19.131], [-0.013, 2.578, 19.148], [-0.013, 5.57, 19.156], [-0.013, 8.576, 19.175], [2.109, 4.082, 20.633], [2.113, 7.078, 20.634], [-2.135, 4.083, 20.632], [-2.138, 7.077, 20.634], [-0.014, 1.068, 20.63], [-0.014, 4.086, 20.647], [-0.014, 7.076, 20.649], [-0.014, 10.091, 20.643], [-0.012, 5.574, 22.137], [-0.012, 8.585, 22.131], [-0.012, 11.58, 22.14], [-0.012, 2.578, 22.134], [2.114, 8.579, 22.126], [-2.138, 5.58, 22.124], [-2.141, 8.579, 22.126], [2.111, 5.58, 22.124], [-2.135, 7.079, 23.641], [2.112, 4.077, 23.641], [2.112, 7.079, 23.641], [-2.135, 4.078, 23.64], [-0.013, 10.07, 23.635], [-0.013, 1.078, 23.621], [-0.013, 4.09, 23.642], [-0.013, 7.08, 23.6]]}, "structure_relaxed_in_r2scan": {"lattice_angstrom": [[4.248, 6.001, 0.0], [-4.248, 6.001, 0.0], [-0.018, 5.115, 41.757]], "species": ["N", "N", "N", "N", "Ti", "Ti", "Ti", "Ti", "Ti", "Ti", "Ti", "N", "N", "N", "N", "Ti", "Ti", "Ti", "Ti", "Ti", "N", "N", "In", "Ti", "In", "P", "P", "As", "As", "In", "In", "In", "P", "P", "In", "As", "As", "In", "In", "In", "P", "In", "P", "As", "As", "In", "In", "In", "P", "In", "P", "As", "As", "In", "In", "In", "P", "In", "P", "As", "In", "In", "As", "In", "P", "In", "P", "As", "In", "In", "As", "In", "In", "P", "P", "P", "N", "Ti", "Ti", "N", "Ti", "Ti", "N", "Ti", "N", "N", "N", "N", "Ti", "Ti", "Ti", "Ti", "Ti", "Ti", "Ti", "N", "N", "N", "N", "N", "N", "N", "N", "Ti", "Ti", "Ti", "Ti", "N", "N", "N", "N", "Ti", "Ti", "Ti", "Ti", "N", "N", "N", "N", "Ti", "Ti", "Ti", "Ti"], "cartesian_positions_angstrom": [[0.002, 6.392, -16.647], [0.002, 9.424, -16.655], [0.002, 3.411, -16.638], [0.002, 0.406, -16.625], [-2.108, 3.412, -16.604], [2.15, 6.418, -16.609], [2.113, 3.412, -16.603], [-2.144, 6.418, -16.609], [0.002, 1.918, -15.293], [0.002, 7.91, -15.203], [0.002, 4.951, -15.09], [2.127, 4.919, -15.124], [-2.123, 4.92, -15.124], [-2.137, 7.9, -15.107], [2.141, 7.9, -15.108], [0.002, 10.858, -15.078], [2.265, 3.399, -13.747], [-2.261, 3.399, -13.747], [-1.979, 6.407, -13.721], [1.984, 6.407, -13.721], [0.002, 6.476, -13.65], [0.002, 9.351, -13.648], [0.002, 4.111, -12.243], [0.002, 7.917, -12.283], [0.002, 11.776, -12.087], [-2.366, 7.91, -11.72], [2.371, 7.91, -11.72], [0.002, 10.497, -9.69], [0.002, 4.66, -9.601], [2.057, 3.03, -9.393], [-2.054, 3.03, -9.392], [0.001, 11.989, -7.494], [2.147, 7.475, -7.384], [-2.145, 7.475, -7.384], [0.001, 6.091, -7.409], [0.0, 10.502, -5.309], [0.0, 4.501, -5.309], [-2.124, 8.954, -5.309], [2.124, 8.954, -5.309], [0.0, 0.047, -3.186], [-2.124, 7.501, -3.186], [0.0, 6.048, -3.186], [2.124, 7.501, -3.186], [0.0, 10.502, -1.062], [0.0, 4.501, -1.062], [-2.124, 8.954, -1.062], [2.124, 8.954, -1.062], [0.0, 0.047, 1.062], [-2.124, 7.501, 1.062], [0.0, 6.048, 1.062], [2.124, 7.501, 1.062], [0.0, 10.502, 3.186], [0.0, 4.501, 3.186], [-2.124, 8.954, 3.186], [2.124, 8.954, 3.186], [0.0, 0.047, 5.309], [-2.124, 7.501, 5.309], [0.0, 6.048, 5.309], [2.124, 7.501, 5.309], [-0.004, 10.527, 7.408], [-2.126, 8.977, 7.42], [2.117, 8.977, 7.42], [-0.004, 4.533, 7.466], [-0.008, 0.155, 9.452], [-2.111, 7.571, 9.566], [-0.007, 6.073, 9.614], [2.096, 7.571, 9.566], [-0.011, 10.647, 11.553], [-2.079, 9.065, 11.672], [2.058, 9.065, 11.672], [-0.011, 4.538, 11.779], [-0.013, 0.476, 13.395], [-0.014, 6.201, 13.838], [2.057, 7.711, 13.847], [-2.084, 7.711, 13.847], [-0.015, 11.344, 15.618], [-0.015, 5.526, 16.065], [2.074, 8.504, 16.272], [-2.106, 8.504, 16.272], [-0.015, 2.528, 16.312], [-1.989, 5.536, 16.321], [1.959, 5.536, 16.321], [-0.015, 8.473, 16.331], [-0.015, 1.045, 17.614], [-2.129, 4.02, 17.641], [2.099, 4.02, 17.641], [-2.137, 7.03, 17.639], [2.106, 7.03, 17.638], [-0.015, 3.985, 17.595], [-0.015, 7.031, 17.648], [-0.015, 9.968, 17.666], [-2.128, 5.528, 19.147], [2.097, 5.528, 19.147], [2.113, 8.52, 19.128], [-2.144, 8.52, 19.128], [-0.015, 11.518, 19.148], [-0.015, 2.52, 19.156], [-0.015, 5.514, 19.189], [-0.016, 8.518, 19.187], [2.11, 4.019, 20.647], [2.112, 7.026, 20.648], [-2.14, 4.019, 20.647], [-2.142, 7.026, 20.648], [-0.015, 1.008, 20.652], [-0.015, 4.012, 20.676], [-0.015, 7.026, 20.681], [-0.015, 10.072, 20.673], [-0.016, 5.518, 22.132], [-0.016, 8.531, 22.128], [-0.016, 11.512, 22.149], [-0.015, 2.535, 22.141], [2.115, 8.511, 22.145], [-2.136, 5.527, 22.134], [-2.146, 8.511, 22.145], [2.105, 5.527, 22.134], [-2.143, 7.023, 23.635], [2.109, 4.025, 23.63], [2.112, 7.024, 23.635], [-2.14, 4.025, 23.63], [-0.016, 9.991, 23.625], [-0.016, 1.019, 23.543], [-0.016, 4.059, 23.637], [-0.015, 7.017, 23.587]]}}, {"contact_face": "(110)", "contact_strains_percent": [0.4, 0.3], "area_angstrom2": 76.5, "formula": "As19In39N48P22Ti53", "electron_barrier_eV": -0.15, "hole_barrier_eV": 0.91, "interface_energy_J_per_m2": 1.89, "k_mesh": [4, 4, 1], "largest_force_eV_per_angstrom": 0.098, "relaxation_settled": true, "thickest_mixed_layer_angstrom": 0.8, "contact_atoms": 101, "contact_atoms_over_3.6_angstrom_from_the_semiconductors": 62, "structure_from_the_learned_potential": {"lattice_angstrom": [[4.248, 6.001, 0.0], [-8.496, 6.001, 0.0], [0.042, -1.137, 41.082]], "species": ["Ti", "N", "Ti", "N", "N", "N", "Ti", "N", "N", "Ti", "Ti", "Ti", "N", "Ti", "Ti", "Ti", "Ti", "Ti", "N", "Ti", "N", "N", "N", "N", "Ti", "N", "Ti", "Ti", "N", "Ti", "P", "As", "In", "In", "P", "P", "P", "In", "As", "As", "In", "In", "In", "As", "In", "In", "P", "P", "P", "In", "As", "As", "As", "In", "In", "In", "In", "P", "In", "P", "In", "P", "As", "As", "As", "In", "In", "In", "In", "P", "In", "P", "In", "P", "As", "As", "As", "In", "In", "In", "In", "P", "In", "P", "In", "P", "In", "As", "In", "In", "As", "As", "P", "In", "P", "P", "In", "In", "In", "As", "In", "In", "As", "In", "As", "In", "P", "P", "In", "Ti", "P", "Ti", "N", "N", "Ti", "Ti", "N", "Ti", "N", "Ti", "Ti", "N", "N", "Ti", "N", "N", "N", "Ti", "N", "Ti", "Ti", "Ti", "Ti", "Ti", "Ti", "Ti", "Ti", "Ti", "N", "N", "N", "Ti", "N", "N", "N", "N", "N", "N", "N", "N", "N", "Ti", "Ti", "Ti", "Ti", "Ti", "Ti", "N", "N", "N", "N", "N", "N", "Ti", "Ti", "Ti", "Ti", "Ti", "Ti", "N", "N", "N", "N", "N", "N", "Ti", "Ti", "Ti", "Ti", "Ti", "Ti"], "cartesian_positions_angstrom": [[-1.835, 3.279, -16.536], [-2.487, 5.315, -16.54], [-6.001, 6.347, -16.503], [-5.349, 4.305, -16.519], [0.338, 6.296, -16.511], [-3.922, 9.323, -16.484], [-3.208, 7.34, -16.454], [-1.091, 1.288, -16.478], [-6.737, 8.328, -16.468], [0.988, 4.294, -16.442], [-4.554, 11.328, -16.426], [-0.37, 8.298, -16.428], [2.462, 4.806, -15.139], [-1.096, 5.738, -15.073], [1.789, 6.683, -15.096], [-3.923, 4.798, -15.036], [-2.483, 9.888, -15.026], [-5.365, 8.915, -15.029], [-0.432, 3.784, -15.064], [0.337, 1.84, -15.005], [-7.405, 5.857, -14.994], [-4.608, 6.825, -14.97], [-1.761, 7.821, -14.944], [-3.216, 2.787, -14.947], [-1.817, 3.413, -13.681], [-2.476, 5.254, -13.621], [-5.998, 6.236, -13.622], [-3.072, 7.097, -13.613], [-5.354, 4.345, -13.559], [-0.48, 8.523, -13.465], [1.668, 2.704, -12.956], [-1.105, 0.884, -12.877], [-4.462, 10.216, -12.523], [0.079, 5.853, -12.192], [-2.69, 2.132, -11.733], [-1.908, 7.617, -11.518], [-6.817, 7.172, -11.424], [-4.272, 6.23, -11.279], [-4.291, 10.395, -9.776], [0.108, 4.58, -9.761], [-2.037, 3.102, -9.463], [-6.386, 8.863, -9.45], [-2.116, 9.015, -9.413], [-4.226, 4.544, -9.371], [4.202, 5.972, -7.523], [0.038, 6.025, -7.493], [-2.097, 1.508, -7.472], [-2.082, 7.486, -7.39], [-6.432, 7.44, -7.367], [-4.242, 6.135, -7.315], [-4.248, 4.501, -5.309], [-4.248, 10.502, -5.309], [0.0, 4.501, -5.309], [-2.124, 8.954, -5.309], [-6.372, 8.954, -5.309], [-2.124, 2.953, -5.309], [-4.248, 6.048, -3.186], [-2.124, 7.501, -3.186], [0.0, 0.047, -3.186], [-6.372, 7.501, -3.186], [0.0, 6.048, -3.186], [-2.124, 1.5, -3.186], [-4.248, 4.501, -1.062], [-4.248, 10.502, -1.062], [0.0, 4.501, -1.062], [-2.124, 8.954, -1.062], [-6.372, 8.954, -1.062], [-2.124, 2.953, -1.062], [-4.248, 6.048, 1.062], [-2.124, 7.501, 1.062], [0.0, 0.047, 1.062], [-6.372, 7.501, 1.062], [0.0, 6.048, 1.062], [-2.124, 1.5, 1.062], [-4.248, 4.501, 3.186], [-4.248, 10.502, 3.186], [0.0, 4.501, 3.186], [-2.124, 8.954, 3.186], [-6.372, 8.954, 3.186], [-2.124, 2.953, 3.186], [-4.248, 6.048, 5.309], [-2.124, 7.501, 5.309], [0.0, 0.047, 5.309], [-6.372, 7.501, 5.309], [0.0, 6.048, 5.309], [-2.124, 1.5, 5.309], [-2.088, 2.978, 7.388], [-4.255, 4.453, 7.409], [-2.163, 8.954, 7.406], [-6.392, 8.955, 7.424], [-4.266, 10.502, 7.463], [0.008, 4.545, 7.492], [2.181, 7.42, 9.431], [-4.278, 6.045, 9.473], [-2.197, 7.522, 9.531], [-6.387, 7.493, 9.54], [-0.037, 6.067, 9.647], [-4.2, 11.967, 9.647], [-2.071, 2.77, 11.538], [-4.235, 4.328, 11.591], [-2.198, 8.822, 11.766], [-6.023, 8.512, 11.877], [-4.269, 10.56, 11.934], [-0.19, 5.507, 12.385], [0.106, 3.004, 13.116], [-4.721, 6.421, 13.267], [-2.031, 6.877, 13.53], [1.262, 7.448, 13.606], [3.275, 5.882, 14.125], [-3.919, 3.742, 14.229], [-6.746, 7.187, 15.065], [-0.331, 7.133, 15.58], [-2.509, 4.187, 15.567], [-0.988, 9.19, 15.581], [-1.812, 2.319, 15.639], [0.997, 3.37, 15.648], [0.346, 5.234, 15.698], [-3.162, 6.225, 15.707], [-3.841, 8.131, 15.716], [-5.906, 5.116, 15.736], [-4.516, 9.859, 15.789], [-0.34, 2.71, 17.036], [1.091, 7.68, 17.046], [-1.101, 4.696, 17.011], [-3.172, 10.636, 17.069], [-1.738, 6.678, 17.086], [2.484, 3.668, 17.084], [-2.359, 8.664, 17.047], [-4.577, 5.672, 17.127], [0.382, 0.676, 17.084], [1.738, 5.674, 17.106], [-5.298, 7.645, 17.137], [-3.859, 3.672, 17.135], [-1.733, 2.162, 18.53], [1.085, 3.166, 18.54], [-0.319, 7.189, 18.556], [-6.03, 5.182, 18.582], [-4.595, 10.186, 18.578], [-6.739, 7.167, 18.594], [0.381, 5.182, 18.588], [3.213, 6.177, 18.59], [-3.168, 6.174, 18.601], [-2.442, 4.172, 18.604], [-3.862, 8.172, 18.616], [-1.034, 9.181, 18.618], [-3.167, 10.672, 20.089], [1.094, 7.674, 20.071], [2.492, 3.672, 20.084], [-4.584, 5.675, 20.09], [-1.739, 6.677, 20.084], [-0.338, 2.672, 20.072], [-3.872, 3.674, 20.096], [0.367, 0.675, 20.084], [-2.457, 8.669, 20.097], [-1.039, 4.68, 20.085], [1.806, 5.679, 20.093], [-5.31, 7.673, 20.09], [-3.88, 8.173, 21.585], [0.382, 5.172, 21.572], [-6.712, 7.174, 21.596], [-1.042, 9.173, 21.588], [-2.452, 4.175, 21.581], [3.215, 6.172, 21.59], [-0.333, 7.174, 21.582], [-4.576, 10.176, 21.588], [-3.165, 6.177, 21.586], [-1.758, 2.172, 21.583], [1.075, 3.172, 21.582], [-5.994, 5.178, 21.594], [-4.557, 5.688, 23.081], [-0.344, 2.662, 23.073], [-3.15, 10.686, 23.087], [-1.743, 6.677, 23.095], [1.058, 7.66, 23.072], [2.504, 3.672, 23.075], [-1.026, 4.67, 23.071], [-5.289, 7.685, 23.096], [-3.877, 3.674, 23.084], [1.785, 5.664, 23.075], [0.368, 0.674, 23.111], [-2.472, 8.684, 23.089]]}, "structure_relaxed_in_r2scan": {"lattice_angstrom": [[4.248, 6.001, 0.0], [-8.496, 6.001, 0.0], [0.056, -1.14, 41.087]], "species": ["Ti", "N", "Ti", "N", "N", "N", "Ti", "N", "N", "Ti", "Ti", "Ti", "N", "Ti", "Ti", "Ti", "Ti", "Ti", "N", "Ti", "N", "N", "N", "N", "Ti", "N", "Ti", "Ti", "N", "Ti", "P", "As", "In", "In", "P", "P", "P", "In", "As", "As", "In", "In", "In", "As", "In", "In", "P", "P", "P", "In", "As", "As", "As", "In", "In", "In", "In", "P", "In", "P", "In", "P", "As", "As", "As", "In", "In", "In", "In", "P", "In", "P", "In", "P", "As", "As", "As", "In", "In", "In", "In", "P", "In", "P", "In", "P", "In", "As", "In", "In", "As", "As", "P", "In", "P", "P", "In", "In", "In", "As", "In", "In", "As", "In", "As", "In", "P", "P", "In", "Ti", "P", "Ti", "N", "N", "Ti", "Ti", "N", "Ti", "N", "Ti", "Ti", "N", "N", "Ti", "N", "N", "N", "Ti", "N", "Ti", "Ti", "Ti", "Ti", "Ti", "Ti", "Ti", "Ti", "Ti", "N", "N", "N", "Ti", "N", "N", "N", "N", "N", "N", "N", "N", "N", "Ti", "Ti", "Ti", "Ti", "Ti", "Ti", "N", "N", "N", "N", "N", "N", "Ti", "Ti", "Ti", "Ti", "Ti", "Ti", "N", "N", "N", "N", "N", "N", "Ti", "Ti", "Ti", "Ti", "Ti", "Ti"], "cartesian_positions_angstrom": [[-1.843, 3.292, -16.552], [-2.508, 5.315, -16.545], [-5.996, 6.348, -16.494], [-5.344, 4.308, -16.53], [0.319, 6.302, -16.502], [-3.923, 9.32, -16.478], [-3.212, 7.328, -16.457], [-1.106, 1.295, -16.5], [-6.745, 8.332, -16.492], [0.974, 4.313, -16.461], [-4.561, 11.322, -16.462], [-0.387, 8.29, -16.432], [2.456, 4.809, -15.145], [-1.115, 5.727, -15.102], [1.806, 6.691, -15.125], [-3.932, 4.804, -15.037], [-2.493, 9.917, -15.057], [-5.41, 8.932, -15.061], [-0.439, 3.787, -15.081], [0.333, 1.834, -15.028], [-7.408, 5.863, -15.03], [-4.627, 6.835, -14.961], [-1.78, 7.822, -14.947], [-3.216, 2.786, -14.961], [-1.829, 3.418, -13.701], [-2.486, 5.271, -13.653], [-6.011, 6.226, -13.616], [-3.094, 7.106, -13.611], [-5.367, 4.334, -13.584], [-0.506, 8.531, -13.488], [1.672, 2.668, -12.95], [-1.153, 0.87, -12.924], [-4.408, 10.181, -12.54], [0.109, 5.794, -12.165], [-2.693, 2.143, -11.741], [-1.89, 7.632, -11.542], [-6.875, 7.163, -11.367], [-4.312, 6.218, -11.306], [-4.265, 10.451, -9.785], [0.153, 4.567, -9.714], [-2.006, 3.097, -9.468], [-6.318, 8.844, -9.456], [-2.117, 9.01, -9.433], [-4.216, 4.532, -9.374], [4.209, 5.972, -7.533], [0.042, 6.024, -7.499], [-2.095, 1.511, -7.448], [-2.079, 7.492, -7.384], [-6.418, 7.439, -7.349], [-4.235, 6.124, -7.335], [-4.248, 4.501, -5.309], [-4.248, 10.502, -5.309], [0.0, 4.501, -5.309], [-2.124, 8.954, -5.309], [-6.372, 8.954, -5.309], [-2.124, 2.953, -5.309], [-4.248, 6.048, -3.186], [-2.124, 7.501, -3.186], [0.0, 0.047, -3.186], [-6.372, 7.501, -3.186], [0.0, 6.048, -3.186], [-2.124, 1.5, -3.186], [-4.248, 4.501, -1.062], [-4.248, 10.502, -1.062], [0.0, 4.501, -1.062], [-2.124, 8.954, -1.062], [-6.372, 8.954, -1.062], [-2.124, 2.953, -1.062], [-4.248, 6.048, 1.062], [-2.124, 7.501, 1.062], [0.0, 0.047, 1.062], [-6.372, 7.501, 1.062], [0.0, 6.048, 1.062], [-2.124, 1.5, 1.062], [-4.248, 4.501, 3.186], [-4.248, 10.502, 3.186], [0.0, 4.501, 3.186], [-2.124, 8.954, 3.186], [-6.372, 8.954, 3.186], [-2.124, 2.953, 3.186], [-4.248, 6.048, 5.309], [-2.124, 7.501, 5.309], [0.0, 0.047, 5.309], [-6.372, 7.501, 5.309], [0.0, 6.048, 5.309], [-2.124, 1.5, 5.309], [-2.087, 2.988, 7.392], [-4.26, 4.458, 7.402], [-2.166, 8.95, 7.42], [-6.398, 8.965, 7.419], [-4.268, 10.498, 7.421], [0.005, 4.561, 7.488], [2.168, 7.439, 9.42], [-4.286, 6.036, 9.485], [-2.208, 7.529, 9.534], [-6.396, 7.484, 9.494], [-0.038, 6.085, 9.66], [-4.216, 11.976, 9.593], [-2.047, 2.774, 11.551], [-4.232, 4.31, 11.578], [-2.24, 8.853, 11.766], [-6.034, 8.516, 11.832], [-4.316, 10.587, 11.851], [-0.218, 5.539, 12.38], [0.127, 3.053, 13.102], [-4.769, 6.417, 13.264], [-2.037, 6.915, 13.535], [1.253, 7.43, 13.609], [3.247, 5.85, 14.141], [-3.893, 3.723, 14.251], [-6.767, 7.169, 15.075], [-0.312, 7.137, 15.6], [-2.522, 4.187, 15.602], [-0.959, 9.197, 15.598], [-1.815, 2.309, 15.671], [1.023, 3.376, 15.663], [0.352, 5.23, 15.73], [-3.147, 6.244, 15.703], [-3.826, 8.121, 15.74], [-5.926, 5.104, 15.775], [-4.512, 9.864, 15.804], [-0.328, 2.706, 17.047], [1.108, 7.678, 17.07], [-1.087, 4.693, 17.028], [-3.177, 10.632, 17.095], [-1.742, 6.669, 17.085], [2.497, 3.675, 17.097], [-2.364, 8.665, 17.069], [-4.578, 5.663, 17.124], [0.393, 0.683, 17.116], [1.758, 5.658, 17.128], [-5.291, 7.655, 17.153], [-3.854, 3.66, 17.177], [-1.715, 2.171, 18.561], [1.086, 3.159, 18.551], [-0.316, 7.18, 18.556], [-6.024, 5.153, 18.594], [-4.578, 10.166, 18.599], [-6.725, 7.158, 18.614], [0.393, 5.185, 18.597], [3.209, 6.17, 18.597], [-3.176, 6.172, 18.628], [-2.445, 4.176, 18.616], [-3.868, 8.16, 18.629], [-1.035, 9.164, 18.638], [-3.164, 10.67, 20.106], [1.093, 7.673, 20.076], [2.494, 3.667, 20.089], [-4.583, 5.677, 20.105], [-1.735, 6.669, 20.092], [-0.331, 2.679, 20.088], [-3.875, 3.671, 20.103], [0.358, 0.684, 20.076], [-2.454, 8.634, 20.118], [-1.047, 4.696, 20.11], [1.806, 5.675, 20.125], [-5.283, 7.671, 20.13], [-3.876, 8.174, 21.592], [0.383, 5.172, 21.575], [-6.709, 7.175, 21.602], [-1.04, 9.177, 21.589], [-2.454, 4.17, 21.578], [3.22, 6.169, 21.6], [-0.325, 7.167, 21.595], [-4.572, 10.169, 21.586], [-3.166, 6.189, 21.611], [-1.74, 2.162, 21.586], [1.079, 3.168, 21.576], [-5.999, 5.182, 21.592], [-4.566, 5.687, 23.084], [-0.34, 2.66, 23.07], [-3.143, 10.692, 23.085], [-1.744, 6.679, 23.102], [1.063, 7.658, 23.069], [2.5, 3.671, 23.07], [-1.026, 4.671, 23.053], [-5.264, 7.703, 23.086], [-3.862, 3.677, 23.047], [1.78, 5.645, 23.066], [0.374, 0.666, 23.106], [-2.471, 8.688, 23.067]]}}, {"contact_face": "(100)", "contact_strains_percent": [0.3, -5.4], "area_angstrom2": 51.0, "formula": "As14In26N42P12Ti42", "electron_barrier_eV": 0.09, "hole_barrier_eV": 0.66, "interface_energy_J_per_m2": 1.43, "k_mesh": [4, 4, 1], "largest_force_eV_per_angstrom": 0.1, "relaxation_settled": true, "thickest_mixed_layer_angstrom": 0.0, "contact_atoms": 84, "contact_atoms_over_3.6_angstrom_from_the_semiconductors": 66, "structure_from_the_learned_potential": {"lattice_angstrom": [[0.0, 6.001, 0.0], [-8.496, 0.0, 0.0], [-2.847, -2.979, 44.153]], "species": ["N", "N", "N", "N", "Ti", "Ti", "Ti", "Ti", "N", "N", "Ti", "Ti", "Ti", "Ti", "Ti", "Ti", "N", "N", "N", "N", "Ti", "Ti", "N", "N", "As", "As", "In", "In", "In", "In", "P", "P", "As", "As", "In", "In", "In", "In", "P", "P", "As", "As", "In", "In", "In", "P", "In", "P", "As", "As", "In", "In", "In", "P", "In", "P", "As", "As", "In", "In", "In", "P", "In", "P", "In", "In", "As", "As", "P", "P", "In", "In", "In", "In", "As", "As", "N", "N", "Ti", "Ti", "N", "N", "N", "N", "Ti", "Ti", "Ti", "Ti", "Ti", "Ti", "N", "N", "Ti", "Ti", "Ti", "Ti", "N", "N", "N", "N", "N", "N", "N", "N", "N", "N", "Ti", "Ti", "Ti", "Ti", "Ti", "Ti", "N", "N", "N", "N", "N", "N", "Ti", "Ti", "Ti", "Ti", "Ti", "Ti", "N", "N", "N", "N", "N", "N", "Ti", "Ti", "Ti", "Ti", "Ti", "Ti"], "cartesian_positions_angstrom": [[-6.366, 1.959, -18.854], [-6.367, 4.96, -18.851], [-3.526, 1.958, -18.832], [-0.711, 1.958, -18.834], [-7.789, 3.463, -18.882], [-4.947, 3.463, -18.88], [-7.789, 0.458, -18.876], [-4.947, 0.458, -18.875], [-3.537, 4.962, -18.801], [-0.7, 4.962, -18.803], [-2.12, 3.487, -18.85], [-2.12, 0.435, -18.846], [-3.538, 1.963, -16.822], [-6.368, 4.958, -16.83], [-0.699, 1.963, -16.823], [-6.366, 1.945, -16.768], [-4.951, 3.455, -16.757], [-7.783, 3.455, -16.759], [-4.958, 0.472, -16.689], [-7.775, 0.472, -16.691], [-3.556, 4.967, -16.631], [-0.685, 4.967, -16.629], [-2.119, 3.456, -16.647], [-2.119, 0.468, -16.609], [-4.262, 4.579, -13.958], [-8.469, 4.583, -13.957], [-6.365, 2.769, -13.909], [-2.118, 3.304, -13.275], [-4.273, 0.05, -11.753], [-8.453, 0.053, -11.752], [-6.362, 1.525, -11.658], [-2.115, 1.458, -11.574], [-4.24, 4.513, -9.595], [0.009, 4.513, -9.596], [-6.365, 2.958, -9.537], [-2.117, 2.967, -9.477], [-4.253, 0.038, -7.445], [-8.486, 0.037, -7.446], [-6.369, 1.496, -7.428], [-2.12, 1.478, -7.407], [-4.248, 4.501, -5.309], [-8.496, 4.501, -5.309], [-6.372, 2.953, -5.309], [-2.124, 2.953, -5.309], [-4.248, 0.047, -3.186], [-6.372, 1.5, -3.186], [-8.496, 0.047, -3.186], [-2.124, 1.5, -3.186], [-4.248, 4.501, -1.062], [-8.496, 4.501, -1.062], [-6.372, 2.953, -1.062], [-2.124, 2.953, -1.062], [-4.248, 0.047, 1.062], [-6.372, 1.5, 1.062], [-8.496, 0.047, 1.062], [-2.124, 1.5, 1.062], [-4.248, 4.501, 3.186], [-8.496, 4.501, 3.186], [-6.372, 2.953, 3.186], [-2.124, 2.953, 3.186], [-4.248, 0.047, 5.309], [-6.372, 1.5, 5.309], [-8.496, 0.047, 5.309], [-2.124, 1.5, 5.309], [-2.127, 2.991, 7.376], [-6.375, 2.971, 7.412], [0.002, 4.53, 7.471], [-4.254, 4.53, 7.472], [-2.133, 1.472, 9.463], [-6.381, 1.545, 9.536], [-8.469, 0.068, 9.632], [-4.295, 0.066, 9.636], [-2.131, 3.326, 11.148], [-6.377, 2.778, 11.787], [0.014, 4.596, 11.838], [-4.274, 4.594, 11.84], [-2.136, 0.487, 14.486], [-2.137, 3.475, 14.526], [-3.573, 4.986, 14.513], [-0.702, 4.987, 14.51], [-4.976, 0.491, 14.569], [-7.792, 0.491, 14.568], [-4.969, 3.473, 14.641], [-7.8, 3.474, 14.64], [-6.385, 1.963, 14.642], [-6.385, 4.977, 14.709], [-3.556, 1.982, 14.702], [-0.718, 1.982, 14.702], [-2.138, 3.505, 16.727], [-2.138, 0.453, 16.726], [-0.718, 4.981, 16.68], [-3.555, 4.981, 16.682], [-4.966, 0.476, 16.756], [-7.806, 0.477, 16.755], [-4.965, 3.481, 16.762], [-7.807, 3.481, 16.762], [-0.729, 1.977, 16.71], [-3.544, 1.977, 16.712], [-6.385, 4.98, 16.73], [-6.384, 1.978, 16.732], [-2.137, 3.48, 18.879], [-7.801, 3.48, 18.899], [-4.967, 3.48, 18.903], [-2.137, 0.479, 18.875], [-7.801, 0.479, 18.892], [-4.967, 0.478, 18.896], [-0.724, 4.981, 18.838], [-6.385, 4.981, 18.848], [-3.552, 4.981, 18.84], [-0.723, 1.981, 18.834], [-6.385, 1.981, 18.863], [-3.553, 1.981, 18.836], [-0.72, 1.98, 21.009], [-6.383, 1.98, 21.027], [-3.55, 1.98, 21.015], [-0.72, 4.98, 21.004], [-6.382, 4.98, 21.022], [-3.552, 4.98, 21.015], [-7.8, 3.481, 21.02], [-4.968, 3.48, 21.026], [-2.137, 3.482, 21.013], [-7.8, 0.481, 21.015], [-4.968, 0.482, 21.022], [-2.137, 0.479, 21.009], [-7.798, 0.481, 23.133], [-4.966, 0.482, 23.151], [-2.136, 0.482, 23.129], [-7.798, 3.481, 23.14], [-4.966, 3.481, 23.156], [-2.136, 3.481, 23.135], [-6.382, 1.982, 23.198], [-3.554, 1.982, 23.195], [-0.72, 1.982, 23.186], [-6.382, 4.983, 23.202], [-3.553, 4.983, 23.2], [-0.72, 4.983, 23.172]]}, "structure_relaxed_in_r2scan": {"lattice_angstrom": [[0.0, 6.001, 0.0], [-8.496, 0.0, 0.0], [-2.848, -2.978, 44.182]], "species": ["N", "N", "N", "N", "Ti", "Ti", "Ti", "Ti", "N", "N", "Ti", "Ti", "Ti", "Ti", "Ti", "Ti", "N", "N", "N", "N", "Ti", "Ti", "N", "N", "As", "As", "In", "In", "In", "In", "P", "P", "As", "As", "In", "In", "In", "In", "P", "P", "As", "As", "In", "In", "In", "P", "In", "P", "As", "As", "In", "In", "In", "P", "In", "P", "As", "As", "In", "In", "In", "P", "In", "P", "In", "In", "As", "As", "P", "P", "In", "In", "In", "In", "As", "As", "N", "N", "Ti", "Ti", "N", "N", "N", "N", "Ti", "Ti", "Ti", "Ti", "Ti", "Ti", "N", "N", "Ti", "Ti", "Ti", "Ti", "N", "N", "N", "N", "N", "N", "N", "N", "N", "N", "Ti", "Ti", "Ti", "Ti", "Ti", "Ti", "N", "N", "N", "N", "N", "N", "Ti", "Ti", "Ti", "Ti", "Ti", "Ti", "N", "N", "N", "N", "N", "N", "Ti", "Ti", "Ti", "Ti", "Ti", "Ti"], "cartesian_positions_angstrom": [[-6.366, 1.954, -18.869], [-6.363, 4.956, -18.849], [-3.524, 1.957, -18.836], [-0.708, 1.957, -18.85], [-7.786, 3.453, -18.837], [-4.945, 3.453, -18.844], [-7.79, 0.454, -18.836], [-4.943, 0.452, -18.835], [-3.537, 4.958, -18.84], [-0.698, 4.957, -18.83], [-2.115, 3.489, -18.812], [-2.114, 0.431, -18.808], [-3.539, 1.95, -16.803], [-6.366, 4.964, -16.798], [-0.694, 1.952, -16.81], [-6.367, 1.937, -16.698], [-4.95, 3.45, -16.788], [-7.777, 3.452, -16.778], [-4.954, 0.468, -16.702], [-7.774, 0.464, -16.703], [-3.546, 4.959, -16.621], [-0.683, 4.959, -16.604], [-2.117, 3.445, -16.642], [-2.117, 0.453, -16.659], [-4.272, 4.573, -13.977], [-8.465, 4.574, -13.971], [-6.368, 2.751, -13.931], [-2.121, 3.354, -13.225], [-4.287, 0.056, -11.778], [-8.448, 0.06, -11.775], [-6.366, 1.536, -11.655], [-2.121, 1.457, -11.584], [-4.243, 4.513, -9.609], [0.002, 4.512, -9.61], [-6.368, 2.963, -9.531], [-2.121, 2.96, -9.481], [-4.255, 0.034, -7.456], [-8.485, 0.033, -7.456], [-6.37, 1.496, -7.423], [-2.122, 1.477, -7.404], [-4.248, 4.501, -5.309], [-8.496, 4.501, -5.309], [-6.372, 2.953, -5.309], [-2.124, 2.953, -5.309], [-4.248, 0.047, -3.186], [-6.372, 1.5, -3.186], [-8.496, 0.047, -3.186], [-2.124, 1.5, -3.186], [-4.248, 4.501, -1.062], [-8.496, 4.501, -1.062], [-6.372, 2.953, -1.062], [-2.124, 2.953, -1.062], [-4.248, 0.047, 1.062], [-6.372, 1.5, 1.062], [-8.496, 0.047, 1.062], [-2.124, 1.5, 1.062], [-4.248, 4.501, 3.186], [-8.496, 4.501, 3.186], [-6.372, 2.953, 3.186], [-2.124, 2.953, 3.186], [-4.248, 0.047, 5.309], [-6.372, 1.5, 5.309], [-8.496, 0.047, 5.309], [-2.124, 1.5, 5.309], [-2.126, 2.989, 7.38], [-6.374, 2.981, 7.409], [-0.001, 4.535, 7.477], [-4.252, 4.535, 7.477], [-2.127, 1.474, 9.471], [-6.377, 1.556, 9.533], [-8.454, 0.074, 9.648], [-4.298, 0.078, 9.646], [-2.127, 3.371, 11.11], [-6.377, 2.772, 11.807], [0.024, 4.595, 11.851], [-4.281, 4.594, 11.845], [-2.135, 0.474, 14.532], [-2.134, 3.466, 14.514], [-3.569, 4.98, 14.478], [-0.706, 4.98, 14.494], [-4.973, 0.485, 14.575], [-7.794, 0.489, 14.576], [-4.971, 3.474, 14.651], [-7.797, 3.471, 14.662], [-6.38, 1.958, 14.572], [-6.382, 4.985, 14.671], [-3.558, 1.973, 14.683], [-0.712, 1.972, 14.676], [-2.137, 3.51, 16.685], [-2.138, 0.452, 16.681], [-0.715, 4.978, 16.712], [-3.554, 4.978, 16.702], [-4.958, 0.475, 16.71], [-7.804, 0.473, 16.708], [-4.962, 3.474, 16.711], [-7.803, 3.474, 16.718], [-0.728, 1.978, 16.709], [-3.544, 1.978, 16.723], [-6.385, 4.977, 16.722], [-6.382, 1.976, 16.742], [-2.135, 3.482, 18.861], [-7.799, 3.48, 18.878], [-4.967, 3.48, 18.879], [-2.136, 0.474, 18.856], [-7.8, 0.48, 18.875], [-4.966, 0.478, 18.88], [-0.723, 4.982, 18.906], [-6.38, 4.981, 18.866], [-3.549, 4.979, 18.906], [-0.722, 1.976, 18.862], [-6.382, 1.978, 18.919], [-3.548, 1.977, 18.863], [-0.715, 1.979, 21.026], [-6.38, 1.978, 21.035], [-3.554, 1.98, 21.01], [-0.72, 4.979, 21.019], [-6.384, 4.979, 21.028], [-3.546, 4.981, 21.045], [-7.799, 3.477, 21.025], [-4.965, 3.49, 21.034], [-2.135, 3.472, 21.022], [-7.797, 0.476, 21.031], [-4.966, 0.472, 21.034], [-2.135, 0.489, 21.021], [-7.797, 0.48, 23.177], [-4.965, 0.482, 23.194], [-2.134, 0.48, 23.176], [-7.797, 3.48, 23.181], [-4.965, 3.475, 23.199], [-2.134, 3.479, 23.175], [-6.378, 1.982, 23.148], [-3.551, 1.98, 23.148], [-0.72, 1.981, 23.19], [-6.379, 4.977, 23.192], [-3.553, 4.978, 23.191], [-0.719, 4.979, 23.134]]}}], "notes_on_the_results": {"notes": ["at electron barriers under 0.10 eV the Fermi level is inside r²SCAN's own conduction band, whose electrons may hold the barrier up", "the search could add or remove atoms at the chemical potentials given, as if from a reservoir, and the interface energy includes what that gained; had the two crystals been their only source, with pure elements left over or the alloy's proportions shifted, the same cells would give 2.52 J/m², or less if those elements reacted in turn"]}, "run_times": ["structure search with the learned potential PET-MAD, 4 runs (123 to 188 atoms): 764 to 1,953 s each on 16 vCPUs (AMD EPYC).", "r²SCAN relaxation in our DFT code, 3 runs (123 to 181 atoms): 172 to 226 s each on 16 vCPUs (AMD EPYC).", "r²SCAN single point in our DFT code (123 atoms): 499 s on 16 vCPUs (AMD EPYC).", "r²SCAN single point in our DFT code (181 atoms): 240 s on 60 vCPUs (Intel Xeon).", "r²SCAN single point in our DFT code (136 atoms): 186 s on 16 vCPUs (AMD EPYC)."]}